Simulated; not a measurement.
{"formula": "SrBiGaO4", "space_group": "Cmcm", "property": "Seebeck coefficient against doping and temperature", "of": {"carriers": "electrons"}, "method": {"name": "Boltzmann equation at a constant relaxation time, on r²SCAN's bands with spin–orbit coupling", "program": "The DFT code and BoltzTraP2 26.3.1", "known_error": "In our only tests with gaps over 1 eV in r²SCAN, on three oxides and TiCoSb, whose gaps reach 2.2 eV, it fell short of all 14 measured coefficients, typically by a third."}, "notes": ["BoltzTraP2 interpolated the bands from 531 k-points that symmetry leaves distinct, and misses further points near the edges by about 2 meV.", "Each mass is that of one parabolic band with as many electrons and the same conductivity or Seebeck coefficient.", "The values without an axis are for grains of all orientations side by side.", "While one sign of carrier conducts, the coefficient depends on how the relaxation time changes with energy, and not on its length. The second set of values has scattering in proportion to the density of states, which in doped crystals missed measurements by more, nearly always falling short, and sometimes had the wrong sign.", "The highest power factor is sought among the dopings of 10¹⁷ to 10²¹ per cm³ that give the coefficient the carriers' own sign, and leave the Fermi level within 0.5 eV of the gap.", "Doping only moves the Fermi level in the static crystal's bands, which is crude at 10²¹ per cm³. Phonon drag and polarons are left out, and whether the crystal can be so doped or so heated isn't calculated.", "The remaining notes are on the crystal's structure and ground state.", "With spin–orbit coupling a gap in r²SCAN is usually too narrow, so it needn't be nearer the real one than the gap without."], "structure": {"cell": {"a": 6.179, "b": 9.577, "c": 7.538}, "sites": [["Sr", "4a", 0, 0, 0], ["Bi", "4c", 0, 0.3252, 0.25], ["Ga", "4c", 0, 0.6396, 0.25], ["O", "8f", 0, 0.2622, 0.5464], ["O", "8g", 0.2205, 0.4983, 0.25]], "relaxed_in": "r²SCAN", "starting_structure": "a calculated one from the Alexandria database"}, "values": {"net_doping_per_cm3": [1e+18, 1e+19, 1e+20, 1e+21], "seebeck_coefficient_microvolt_per_K": {"300 K": [-452, -258, -97, -29], "600 K": [-547, -350, -168, -57], "900 K": [-606, -409, -220, -86]}, "seebeck_coefficient_with_scattering_by_density_of_states_microvolt_per_K": {"300 K": [-398, -208, -61, -6], "600 K": [-489, -293, -116, -14], "900 K": [-542, -345, -158, -26]}, "seebeck_coefficient_by_axis_microvolt_per_K": {"a": {"300 K": [-453, -260, -99, -33], "600 K": [-551, -354, -173, -65], "900 K": [-613, -416, -228, -96]}, "b": {"300 K": [-451, -257, -96, -29], "600 K": [-546, -349, -167, -60], "900 K": [-606, -409, -221, -90]}, "c": {"300 K": [-453, -259, -97, -23], "600 K": [-545, -349, -166, -45], "900 K": [-600, -403, -213, -68]}}, "conductivity_over_relaxation_time_1e18_per_ohm_m_s": {"300 K": [0.04, 0.39, 3.7, 28], "600 K": [0.037, 0.37, 3.5, 27], "900 K": [0.034, 0.34, 3.3, 26]}, "conductivity_over_relaxation_time_by_axis_1e18_per_ohm_m_s": {"a": {"300 K": [0.025, 0.25, 2.4, 20], "600 K": [0.024, 0.24, 2.3, 20], "900 K": [0.023, 0.23, 2.2, 20]}, "b": {"300 K": [0.06, 0.59, 5.5, 41], "600 K": [0.055, 0.55, 5.2, 40], "900 K": [0.051, 0.51, 4.9, 40]}, "c": {"300 K": [0.034, 0.34, 3.2, 21], "600 K": [0.031, 0.31, 3.0, 21], "900 K": [0.029, 0.28, 2.7, 19]}}, "fermi_level_above_the_conduction_band_bottom_eV": {"300 K": [-0.07, -0.01, 0.1, 0.39], "600 K": [-0.2, -0.08, 0.07, 0.39], "900 K": [-0.35, -0.17, 0.03, 0.37]}, "conductivity_mass_in_electron_masses": {"300 K": [0.71, 0.72, 0.76, 1.0], "600 K": [0.77, 0.77, 0.81, 1.0], "900 K": [0.83, 0.83, 0.86, 1.1]}, "seebeck_mass_in_electron_masses": {"300 K": [0.72, 0.73, 0.75, 0.95], "600 K": [0.76, 0.76, 0.78, 0.97], "900 K": [0.8, 0.8, 0.82, 1.0]}, "highest_power_factor_over_relaxation_time_1e10_W_per_m_K2_s": {"300 K": 3.6, "600 K": 10, "900 K": 20}, "doping_at_that_power_factor_per_cm3": {"300 K": 5e+19, "600 K": 2e+20, "900 K": 5e+20}, "seebeck_coefficient_at_that_power_factor_microvolt_per_K": {"300 K": -136, "600 K": -128, "900 K": -116}, "gap_of_these_bands_eV": 1.95}, "ground_state": {"method": "r²SCAN", "program": "dft", "energy_above_hull_meV_per_atom": 106, "magnetic_order": "none"}, "notes_on_the_results": {"notes": ["The bands have a gap of 1.95 eV, against a gap of 2.31 eV without spin–orbit coupling.", "Within 0.3 eV of their bottom, the conduction bands have minima at the zone-boundary point k = (0, 1, 0) (one valley). Here k is in the reciprocal axes of the conventional cell. Valleys with a barrier of under 15 meV between them count as one.", "The remaining notes are on the crystal's structure and ground state.", "Without spin–orbit coupling, a wide gap in r²SCAN of an oxide of Bi is typically within about 10% of the measured edge of absorption."]}, "run_times": {"this_property": ["r²SCAN+SOC single point with band energies, 4 runs (14 atoms, 48 k-points): from 27 s (bands at 40 k-points) to 1.7 min (bands at 254 k-points) on 16 vCPUs (Intel Xeon), summing to 3.8 min.", "BoltzTraP2, band interpolation and Boltzmann transport (14 atoms, 7 bands, 531 irreducible k-points): 15 s on 4 vCPUs (AMD EPYC).", "BoltzTraP2, band interpolation and search for valleys (14 atoms, 7 bands, 531 irreducible k-points): 13 s on 4 vCPUs (AMD EPYC).", "Together these used 63 vCPU-minutes."]}}